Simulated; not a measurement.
{"formula": "MgSnO3", "space_group": "R3c", "property": "band gap", "method": {"name": "HSE06, without phonons or spin–orbit coupling, but for the values that name the coupling", "program": "dft"}, "notes": ["HSE06's band edges were sought on its k-mesh, at points where the ground state's bands lie at or near their edges, and where its own levels pointed to a narrower gap. So a place that symmetry doesn't fix is usually taken from those bands, and is only rough.", "The change that spin–orbit coupling makes to the gap is from HSE06 made self-consistent with it.", "Coordinates of k are in the reciprocal axes of the conventional cell."], "values": {"band_gap_eV": 4.14, "gap_type": "indirect", "valence_top_at": "near k = (0.15, 0.15, 0)", "conduction_bottom_at": "Γ", "least_direct_gap_eV": 4.27, "least_direct_gap_at": "Γ", "band_gap_with_spin_orbit_eV": 4.14, "least_direct_gap_with_spin_orbit_eV": 4.26}, "measured": ["Measured on MgSnO3 (phase not stated): optical gap 3.38 eV (film, direct allowed, spray-deposited from 1:1 Mg:Sn solution, annealed at 500 C, Tauc plot)."], "structure": {"cell": {"a": 5.239, "c": 14.04}, "sites": [["Mg", "6a", 0, 0, 0], ["Sn", "6a", 0, 0, 0.209], ["O", "18b", 0.0355, 0.3634, 0.2741]], "relaxed_in": "r²SCAN", "starting_structure": "a calculated one from the Alexandria database"}, "ground_state": {"method": "r²SCAN", "program": "dft", "energy_above_hull_meV_per_atom": 6, "band_gap_eV": 3.18, "band_gap_with_spin_orbit_eV": 3.19, "magnetic_order": "none"}, "notes_on_the_results": {"on_the_method": {"known_error": "In our tests on crystals other than halides to which it gave 4 to 6 eV, HSE06 missed 14 measured band gaps by 0.4 eV on average, nearly always too narrow, and 28 edges of absorption by as much, either way."}}, "run_times": {"this_property": ["HSE06 single point with band energies, 2 runs (10 atoms): 14 s (50 k-points, bands at 1 k-point) and 21 s (4×4×4 k-mesh, bands at 2 k-points) on 16 vCPUs (AMD EPYC).", "HSE06+SOC single point with band energies (10 atoms, 50 k-points, bands at 1 k-point): 59 s on 16 vCPUs (AMD EPYC).", "Together these used 25 vCPU-minutes."]}}